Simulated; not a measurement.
{"formula": "Mg30CoTiO32", "space_group": "P4/mmm", "property": "refractive index and optical absorption", "method": {"name": "r²SCAN+U by independent particles, moved to HSE06's gap, without excitons, local fields, phonons or spin–orbit coupling", "program": "dft", "known_error": "We have no test on magnets, and in our tests on 54 other crystals with direct gaps over 1.2 eV, it missed the refractive index measured below the gap by 3% on average."}, "notes": ["In a magnet one shift for all transitions is crude, and those within an ion's own shell, which colour many such crystals, are missing.", "HSE06 can hold up moments and open a false gap in a compound that is really a metal, as many with one d electron or a mixed valence are.", "The onsets share the error of HSE06's gap. In our tests on 44 magnetic insulators of 3d metals, HSE06 missed the measured gap, mostly an edge of absorption, by 0.7 eV on average, and was usually too wide.", "The remaining notes are on the crystal's structure and ground state.", "In our tests on oxides, the gap in r²SCAN with a U missed measured ones by 0.5 eV on average, and was about as often too wide as too narrow.", "r²SCAN+U can choose the wrong magnetic order, or give one to a crystal that really has none."], "caution": "Some of these results are doubtful; see the notes after them.", "structure": {"cell": {"a": 8.435, "c": 8.42}, "sites": [["Mg", "1a", 0, 0, 0], ["Mg", "1b", 0, 0, 0.5], ["Mg", "2e", 0, 0.5, 0.5], ["Mg", "2f", 0, 0.5, 0], ["Mg", "4j", 0.2519, 0.2519, 0], ["Mg", "4k", 0.2485, 0.2485, 0.5], ["Mg", "8s", 0.2499, 0, 0.2489], ["Mg", "8t", 0.2483, 0.5, 0.2448], ["Co", "1c", 0.5, 0.5, 0], ["Ti", "1d", 0.5, 0.5, 0.5], ["O", "2g", 0, 0, 0.2509], ["O", "2h", 0.5, 0.5, 0.2666], ["O", "4i", 0, 0.5, 0.2522], ["O", "4l", 0.2487, 0, 0], ["O", "4m", 0.2499, 0, 0.5], ["O", "4n", 0.239, 0.5, 0], ["O", "4o", 0.2491, 0.5, 0.5], ["O", "8r", 0.2508, 0.2508, 0.2504]], "relaxed_in": "r²SCAN+U (U = 2.3 eV on Co and 1.4 eV on Ti)", "starting_structure": "a calculated one from the Materials Project"}, "values": {"refractive_index_at_long_wavelengths": 1.75, "electronic_permittivity": 3.08, "refractive_index_at_589_nm": 1.79, "refractive_index_at_589_nm_by_polarisation": {"across c": 1.76, "along c": 1.85}, "birefringence_at_long_wavelengths": 0.052, "birefringence_at_589_nm": 0.097, "abbe_number": null, "onset_of_direct_absorption_at_1_per_μm_eV": 2.79, "onset_above_band_gap_eV": 0.41, "onset_of_direct_absorption_at_10_per_μm_eV": 2.84, "direct_absorption_at_589_nm_per_μm": 0, "efficiency_of_an_ideal_solar_cell_0.5_μm_thick_by_direct_absorption_percent": 3.3}, "ground_state": {"method": "r²SCAN+U", "program": "dft", "energy_above_hull_meV_per_atom": 40, "magnetic_order": "ferromagnetic", "kind_of_order_is_decided_in_this_method": false}, "notes_on_the_results": {"notes": ["Every transition is moved up by 0.53 eV, which makes the least direct gap 2.72 eV, as in HSE06. The band gap in HSE06 is 2.38 eV, and without phonons nothing is absorbed between the two. The calculated cell is nearly 32 copies of a smaller one, whose bands it folds together, so the least direct gap here may be an indirect gap of that smaller cell.", "The transition across r²SCAN+U's least direct gap, at R in this cell's folded zone, is forbidden or nearly so: its Kane energy 2|p|²/m is under 0.01 eV. The first transition at that point whose mean Kane energy is 1 eV or more lies 2.35 eV higher.", "Some polarisation reaches 1 per μm at 2.78 eV, but from 3.33 to 4.89 eV none does, and only at 5.11 eV do they all. By axis, it is first reached at 5.11 eV across c and 2.78 eV along c. In between, the strongest absorption falls back to 0.01 per μm, at 3.61 eV.", "Up to 10 eV, the mean ε₂, smoothed by 0.1 eV, has peaks of 0.55 at 2.9 eV, 0.39 at 3.2 eV and 0.34 at 5.1 eV.", "The mean index rises by 0.0489 from 656 to 486 nm, for an Abbe number of 16.2, which doesn't count, since the crystal absorbs at or near those wavelengths.", "Sunlight (AM1.5G) offers 7.7 mA/cm² above the band gap of 2.38 eV, of which a film 500 nm thick on a mirror, with no reflection at its front, absorbs 1.7 by direct transitions. With only the radiative loss of a perfect absorber with that gap, a film's efficiency would be 3.3%.", "A weaker band lies below the main absorption, and the onset at 1 per μm may be either's.", "The remaining notes are on the crystal's structure and ground state.", "The lowest calculated mixture of competing phases rests on the fitted energy of Co, with which that metal's compounds are usually off by 0.1 eV for each of its atoms, and seldom by over 0.3. Alloys and other metal-rich compounds of Co are left out in r²SCAN+U, and one of them might lower the mixture.", "The magnetic order is undecided, since the lowest states are too close to rank with confidence.", "The gap depends on the order: in r²SCAN+U and on the same k-points, another state, with opposed spins and no net moment, has a gap that is 0.05 eV wider."]}, "run_times": {"this_property": ["HSE06 single point with band energies (64 atoms, 8 k-points, bands at 2 k-points, spin-polarised): 58 s on 32 vCPUs (AMD EPYC).", "r²SCAN+U single point with independent-particle optics (64 atoms, 128 k-points, 421 bands, k·p interpolation between the k-points, spin-polarised): 5.8 min on 16 vCPUs (Intel Xeon).", "r²SCAN+U single point with independent-particle optics (64 atoms, 128 k-points, 1 k-point for the optics, 92 empty bands, spin-polarised): 3.7 min on 16 vCPUs (Intel Xeon).", "Together these used 3.0 vCPU-hours."]}}